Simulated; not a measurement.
{"series": "Capture at the (+6/+5) level of defects on a site of O in Hf₀.₅Zr₀.₅O₂ in hafnia's polar orthorhombic form, with Hf and Zr in alternate (001) planes", "what_changes": "the atom that is put in", "about": "These values are gathered from the members' own records, and the series may have further members that aren't given here. A pair of members is compared in the methods that have both. The methods disagree on it if two put it in opposite orders, each by more than any stated margin, and it's otherwise too close to tell if one is within that margin. Signs are counted likewise. A percentage is null where the mean size is within the margin. Agreement between methods doesn't show that they're right.", "quantities": [{"quantity": "the level above the valence band, in eV", "methods_and_checks": ["DFT, in supercells of 120 to 224 sites, with the screened hybrid HSE06, r²SCAN with 1/ε∞ of exact exchange (DD-r²SCAN), the middle-range hybrid HISS and plain r²SCAN. Each has its own band edges and its own curves, along the line between the two charges' minima. A small v is a vacancy. HSE06's levels passed their lab check, missing 55 measured ones, mostly in Si, Ge and GaN, by 0.13 eV on average (10% of the gap), while HISS's and r²SCAN's failed it. HSE06's differences within a host missed by 0.14 eV, nearly their own mean size, its only three in oxides were about 0.4 eV too shallow, and no gate oxide or silicon nitride was checked."], "members": [{"member": "N_O", "note": "+6 is never the stable charge. Its own record has further notes. At charges of +5 and above the search for structures is much less sure in this polar host. In N_O(+6), N has left its site. In N_O(+5), N has left its site. It's outside the gap in r²SCAN.", "HSE06": 0.07, "DD-r²SCAN": 0.47, "HISS": 0.57, "r²SCAN": -0.55}, {"member": "S_O", "note": "It lies on site 4 of O's 4 kinds (2 Hf and 2 Zr at a mean 2.19 Å in the crystal). +5 is never the stable charge. Its own record has further notes. At charges of +5 and above the search for structures is much less sure in this polar host. In S_O(+6), S has left its site. In S_O(+5), S has left its site.", "HSE06": 3.06, "DD-r²SCAN": 3.36, "HISS": 3.7, "r²SCAN": 2.12}], "agreement": {"margin": 0.03, "all methods": {"on_each_member's_sign": {"agree": 1, "disagree": 1}, "on_each_pair's_order": {"agree": 1, "disagree": 0}}, "DD-r²SCAN against HSE06": {"on_each_member's_sign": {"agree": 2, "disagree": 0}, "on_each_pair's_order": {"agree": 1, "disagree": 0}, "mean_difference": 0.35, "mean_absolute_difference_as_percent_of_the_mean_size": 22.4, "mean_absolute_difference_in_changes_between_members_as_percent_of_their_mean_size": 3.3}, "HISS against HSE06": {"on_each_member's_sign": {"agree": 2, "disagree": 0}, "on_each_pair's_order": {"agree": 1, "disagree": 0}, "mean_difference": 0.57, "mean_absolute_difference_as_percent_of_the_mean_size": 36.4, "mean_absolute_difference_in_changes_between_members_as_percent_of_their_mean_size": 4.7}, "r²SCAN against HSE06": {"on_each_member's_sign": {"agree": 1, "disagree": 1}, "on_each_pair's_order": {"agree": 1, "disagree": 0}, "mean_difference": -0.78, "mean_absolute_difference_as_percent_of_the_mean_size": 49.8, "mean_absolute_difference_in_changes_between_members_as_percent_of_their_mean_size": 10.7}}}, {"quantity": "the mean of the two charges' relaxation energies, in eV", "methods_and_checks": ["DFT, in supercells of 120 to 224 sites, with the screened hybrid HSE06, r²SCAN with 1/ε∞ of exact exchange (DD-r²SCAN), the middle-range hybrid HISS and plain r²SCAN. Each has its own band edges and its own curves, along the line between the two charges' minima. A small v is a vacancy. These missed their lab check: 20 in HSE06, mostly in GaN, were too large by 0.17 eV on average (53% of their mean), as an offset and not a factor, though changes within a host were good to 28%."], "members": [{"member": "N_O", "note": "+6 is never the stable charge. Its own record has further notes. At charges of +5 and above the search for structures is much less sure in this polar host. In N_O(+6), N has left its site. In N_O(+5), N has left its site. HSE06's, DD-r²SCAN's and r²SCAN's rest on an extended curve.", "HSE06": 1.19, "DD-r²SCAN": 1.3, "HISS": 1.42}, {"member": "S_O", "note": "It lies on site 4 of O's 4 kinds (2 Hf and 2 Zr at a mean 2.19 Å in the crystal). +5 is never the stable charge. Its own record has further notes. At charges of +5 and above the search for structures is much less sure in this polar host. In S_O(+6), S has left its site. In S_O(+5), S has left its site.", "HSE06": 2.03, "DD-r²SCAN": 2.11, "HISS": 2.28, "r²SCAN": 1.83}]}, {"quantity": "the classical barrier to capturing a hole, in eV, where the level is in the gap and the curves give one under 2.5", "methods_and_checks": ["DFT, in supercells of 120 to 224 sites, with the screened hybrid HSE06, r²SCAN with 1/ε∞ of exact exchange (DD-r²SCAN), the middle-range hybrid HISS and plain r²SCAN. Each has its own band edges and its own curves, along the line between the two charges' minima. A small v is a vacancy. These missed their lab check: half of 16 in HSE06 were 0.12 to 2.3 eV where the measured activation energy is under 0.09, so a high one doesn't show that the real capture is slow."], "members": [{"member": "N_O", "note": "+6 is never the stable charge. Its own record has further notes. At charges of +5 and above the search for structures is much less sure in this polar host. In N_O(+6), N has left its site. In N_O(+5), N has left its site."}, {"member": "S_O", "note": "It lies on site 4 of O's 4 kinds (2 Hf and 2 Zr at a mean 2.19 Å in the crystal). +5 is never the stable charge. Its own record has further notes. At charges of +5 and above the search for structures is much less sure in this polar host. In S_O(+6), S has left its site. In S_O(+5), S has left its site.", "HSE06": 0.05, "r²SCAN": 0.0}]}]}